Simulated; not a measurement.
{"formula": "YCr4Cm3O12", "space_group": "Pm", "property": "band gap", "method": {"name": "HSE06, without phonons or spin–orbit coupling, but for the values that name the coupling", "program": "dft", "known_error": "We have no test on such magnets, and in our tests on four magnetic dioxides of actinides HSE06 missed the measured gap by 0.3 eV on average."}, "notes": ["The least direct gap is taken within one spin.", "Excitations within a partly filled d shell can absorb light far below this gap.", "That is with the moments along c, and is only an estimate, since a magnet's band edges may be other states in the two methods.", "Coordinates of k are in the reciprocal axes of the conventional cell.", "The remaining notes are on the crystal's structure and ground state.", "Nearly all the compounds of Cm from which the hull is built are copies of like elements' compounds, so a missing competing phase is likelier than usual.", "r²SCAN+U can choose the wrong magnetic order, or give one to a crystal that really has none."], "caution": "The crystal's structure or ground state is in some doubt; see the notes after the results.", "values": {"band_gap_eV": 4.3, "gap_type": "between opposite spins", "valence_top_at": "zone-boundary point k = (0.5, 0, 0.5)", "conduction_bottom_at": "Γ", "least_direct_gap_eV": 4.37, "least_direct_gap_at": "Γ", "band_gap_with_spin_orbit_eV": 4.14, "sizes_of_the_largest_moments_within_atomic_spheres_μB": {"Cm": 6.41, "Cr": 2.42}}, "structure": {"cell": {"a": 5.352, "b": 7.658, "c": 5.541, "beta": 89.94}, "sites": [["Y", "1a", 0.0017, 0, 0.0016], ["Cr", "2c", 0.0176, 0.2482, 0.5625], ["Cr", "2c", 0.5166, 0.2478, 0.0632], ["Cm", "1a", 0.53, 0, 0.5078], ["Cm", "1b", 0.0302, 0.5, 0.1163], ["Cm", "1b", 0.503, 0.5, 0.6188], ["O", "1a", 0.106, 0, 0.5974], ["O", "1a", 0.4139, 0, 0.0865], ["O", "1b", 0.6049, 0.5, 0.0413], ["O", "1b", 0.9283, 0.5, 0.5382], ["O", "2c", 0.2198, 0.2949, 0.8575], ["O", "2c", 0.3159, 0.2954, 0.359], ["O", "2c", 0.7237, 0.2001, 0.7721], ["O", "2c", 0.8187, 0.1968, 0.2636]], "relaxed_in": "r²SCAN+U (U = 1 eV on Cr)", "starting_structure": "a guess, made by putting other elements into another crystal's structure, with its cell estimated from like compounds, by learned potentials and a fit to DFT's volumes"}, "ground_state": {"method": "r²SCAN+U", "program": "dft", "energy_above_hull_meV_per_atom": 2, "band_gap_eV": 2.83, "band_gap_with_spin_orbit_eV": 2.67, "magnetic_order": "ferrimagnetic", "kind_of_order_is_decided_in_this_method": false}, "notes_on_the_results": {"notes": ["The valence top is in the majority spin, and the conduction bottom in the other.", "The gap with spin–orbit coupling is HSE06's, less the 0.16 eV that the coupling takes from the gap in r²SCAN+U on this structure.", "The remaining notes are on the crystal's structure and ground state.", "The magnetic order is undecided, since the lowest states are too close to rank with confidence.", "The gap depends on the order: in r²SCAN+U and on the same k-points, another state, with opposed spins and no net moment, has a gap that is 0.13 eV narrower."]}, "run_times": {"this_property": ["HSE06 single point with band energies (20 atoms, 32 k-points, bands at 4 k-points, spin-polarised): 7.6 min on 16 vCPUs (Intel Xeon)."]}}